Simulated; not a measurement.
{"formula": "C12H22CoO6", "space_group": "P-1", "property": "electric field gradients and quadrupole couplings", "method": {"name": "r²SCAN+rVV10", "program": "dft", "known_error": "In our tests on 74 crystals, none a known magnet or with a U, 83 quadrupole couplings lay typically 10% from the measured ones, but small ones can be far off, and in four salts with nearly degenerate d orbitals Fe's Mössbauer splittings were mostly 1.6 to 3 times too large."}, "notes": ["The gradients are for atoms at rest. Vzz is the tensor's principal value of largest size. A coupling is the size of eQVzz/h, for the isotope's tabulated quadrupole moment Q (Stone, IAEA, INDC(NDS)-0833, 2021). A site's number counts its element's sites in the structure's order.", "The gradients are those of the magnetic state, whose order, uneven filling of the orbitals or slight distortion can give a site a gradient or an asymmetry that the structure's symmetry forbids. Where it makes a site's atoms differ, the largest is given. An NQR line leaves out the hyperfine field of that order, which would split it.", "Our tests had no ²H. Where water or a CH₃, NH₃ or NH₄ group turns, a measured coupling is an average, and can be far smaller.", "The remaining notes are on the crystal's structure and ground state.", "Without a U, the gap in r²SCAN+rVV10 of a compound with moments on an open d shell can be several times too narrow.", "r²SCAN+rVV10 can choose the wrong magnetic order, or give one to a crystal that really has none."], "caution": "Some of these results are doubtful; see the notes after them.", "structure": {"cell": {"a": 5.243, "b": 7.706, "c": 9.358, "alpha": 105.55, "beta": 91.51, "gamma": 106.12}, "sites": [["Co", "1a", 0, 0, 0], ["H", "2i", 0.0543, 0.7807, 0.2157], ["H", "2i", 0.1145, 0.7157, 0.4562], ["H", "2i", 0.2314, 0.4294, 0.4297], ["H", "2i", 0.4034, 0.8108, 0.2129], ["H", "2i", 0.4067, 0.8312, 0.5855], ["H", "2i", 0.2171, 0.5443, 0.7311], ["H", "2i", 0.3683, 0.4452, 0.845], ["H", "2i", 0.1667, 0.5866, 0.1225], ["H", "2i", 0.2303, 0.966, 0.5241], ["H", "2i", 0.3653, 0.8022, 0.9753], ["H", "2i", 0.4029, 0.3879, 0.6505], ["C", "2i", 0.0472, 0.8359, 0.6853], ["C", "2i", 0.1832, 0.3165, 0.3262], ["C", "2i", 0.2068, 0.7397, 0.1496], ["C", "2i", 0.2061, 0.8348, 0.5535], ["C", "2i", 0.3617, 0.3325, 0.2185], ["C", "2i", 0.3939, 0.4999, 0.7484], ["O", "2i", 0.1353, 0.977, 0.7988], ["O", "2i", 0.1926, 0.7953, 0.0165], ["O", "2i", 0.3376, 0.211, 0.0916]], "relaxed_in": "r²SCAN+rVV10", "starting_structure": "a measured one from the Crystallography Open Database"}, "values": {"sites": {"Co": {"Vzz_1e21_V_per_m2": 12.2, "asymmetry": 0.67, "Vzz_axis": "at 64° to its shortest bond (to O)", "isotope": "59Co", "quadrupole_coupling_size_MHz": 124, "highest_NQR_line_MHz": 25.3}, "H1": {"Vzz_1e21_V_per_m2": 2.76, "asymmetry": 0.08, "isotope": "2H", "quadrupole_coupling_size_MHz": 0.191, "highest_NQR_line_MHz": 0.147}, "H2": {"Vzz_1e21_V_per_m2": 2.83, "asymmetry": 0.03, "isotope": "2H", "quadrupole_coupling_size_MHz": 0.195, "highest_NQR_line_MHz": 0.148}, "H3": {"Vzz_1e21_V_per_m2": 2.95, "asymmetry": 0.13, "isotope": "2H", "quadrupole_coupling_size_MHz": 0.204, "highest_NQR_line_MHz": 0.16}, "H4": {"Vzz_1e21_V_per_m2": 2.67, "asymmetry": 0.08, "isotope": "2H", "quadrupole_coupling_size_MHz": 0.184, "highest_NQR_line_MHz": 0.142}, "H5": {"Vzz_1e21_V_per_m2": 2.74, "asymmetry": 0.02, "isotope": "2H", "quadrupole_coupling_size_MHz": 0.189, "highest_NQR_line_MHz": 0.143}, "H6": {"Vzz_1e21_V_per_m2": 2.71, "asymmetry": 0.03, "isotope": "2H", "quadrupole_coupling_size_MHz": 0.187, "highest_NQR_line_MHz": 0.142}, "H7": {"Vzz_1e21_V_per_m2": 2.77, "asymmetry": 0.03, "isotope": "2H", "quadrupole_coupling_size_MHz": 0.192, "highest_NQR_line_MHz": 0.145}, "H8": {"Vzz_1e21_V_per_m2": 2.67, "asymmetry": 0.08, "isotope": "2H", "quadrupole_coupling_size_MHz": 0.185, "highest_NQR_line_MHz": 0.142}, "H9": {"Vzz_1e21_V_per_m2": 2.81, "asymmetry": 0.02, "isotope": "2H", "quadrupole_coupling_size_MHz": 0.194, "highest_NQR_line_MHz": 0.147}, "H10": {"Vzz_1e21_V_per_m2": 3.09, "asymmetry": 0.16, "isotope": "2H", "quadrupole_coupling_size_MHz": 0.213, "highest_NQR_line_MHz": 0.169}, "H11": {"Vzz_1e21_V_per_m2": 2.82, "asymmetry": 0.03, "isotope": "2H", "quadrupole_coupling_size_MHz": 0.195, "highest_NQR_line_MHz": 0.148}, "C1": {"Vzz_1e21_V_per_m2": 4.11, "asymmetry": 0.55}, "C2": {"Vzz_1e21_V_per_m2": -0.125, "asymmetry": 0.69}, "C3": {"Vzz_1e21_V_per_m2": 4.26, "asymmetry": 0.11}, "C4": {"Vzz_1e21_V_per_m2": 0.44, "asymmetry": 0.74}, "C5": {"Vzz_1e21_V_per_m2": 4.12, "asymmetry": 0.68}, "C6": {"Vzz_1e21_V_per_m2": 0.56, "asymmetry": 0.29}, "O1": {"Vzz_1e21_V_per_m2": -13.1, "asymmetry": 0.53, "isotope": "17O", "quadrupole_coupling_size_MHz": 8.1, "highest_NQR_line_MHz": 2.32}, "O2": {"Vzz_1e21_V_per_m2": -16.5, "asymmetry": 0.82, "isotope": "17O", "quadrupole_coupling_size_MHz": 10.2, "highest_NQR_line_MHz": 2.79}, "O3": {"Vzz_1e21_V_per_m2": -11.8, "asymmetry": 0.77, "isotope": "17O", "quadrupole_coupling_size_MHz": 7.3, "highest_NQR_line_MHz": 2.01}}}, "ground_state": {"method": "r²SCAN+rVV10", "program": "dft", "energy_above_hull_meV_per_atom": 140, "magnetic_order": "ferromagnetic", "kind_of_order_is_decided_in_this_method": false}, "notes_on_the_results": {"notes": ["By Löwdin's projections, Co's d orbitals hold 7.25 electrons, and dxy + dx²−y² − (dxz + dyz)/2 − dz² is +0.42, with z along the axis of Vzz. These counts move charge from anions to cations, so they compare only between sites with like neighbours, and to about 0.03 electron. A positive imbalance makes Vzz more positive, but uneven p orbitals, which aren't counted, often outweigh it.", "Where the asymmetry is near 1, Vzz's sign and axis say little.", "The remaining notes are on the crystal's structure and ground state.", "Its volume ends 12% smaller and its cell's b ends 10% shorter than in the measured structure from which it began. The calculation leaves out thermal and zero-point expansion.", "The magnetic order is undecided, since the lowest states are too close to rank with confidence."]}, "run_times": {"this_property": ["r²SCAN+rVV10 single point with electric field gradients (41 atoms, 120 k-points, spin-polarised): 62 s on 16 vCPUs (AMD EPYC).", "r²SCAN+rVV10 single point (41 atoms, 120 k-points, spin-polarised): 89 s on 16 vCPUs (AMD EPYC).", "Together these used 40 vCPU-minutes."]}}